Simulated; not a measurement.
{"formula": "Hf3Ni4P4", "space_group": "Immm", "property": "optical response and colour of a metal", "method": {"name": "r²SCAN", "program": "dft", "known_error": "In our tests on 21 metals, its reflectance near 633 nm missed the measured one by 4 percentage points in the median, but by 19 to 28 in copper, TiN and AuAl₂, and in an earlier test by 38 in VN."}, "notes": ["The spectrum is that of independent particles, without local fields or spin–orbit coupling. The free electrons' damping isn't calculated, but taken as 0.1 eV. The transitions between bands are smeared by 0.1 eV, and their lifetimes, which would smooth peaks and dips, are left out.", "A reflectance is a flat surface's at normal incidence, and the colour is that of its mirror reflection in daylight. They and ε are means over polarisations. The film is free-standing and has that mean ε, and the sunlight is AM1.5G. The sphere is far smaller than the wavelength, and a value for a range is a mean over photon energy.", "The lowest plasmon is taken as the first energy at which ε₁ rises through zero with an ε₂ under 2, or under 5 if that zero is sharp. The strongest peak of energy loss can lie far higher. Over 8 eV ε₁ often grazes zero, so the plasmon can be many eV wide, and another zero could have counted. Its energy hasn't been tested against measurement."], "structure": {"cell": {"a": 3.598, "b": 6.72, "c": 12.271}, "sites": [["Hf", "2a", 0, 0, 0], ["Hf", "4j", 0.5, 0, 0.3805], ["Ni", "8l", 0, 0.3077, 0.3238], ["P", "4h", 0, 0.2158, 0.5], ["P", "4i", 0, 0, 0.2202]], "relaxed_in": "r²SCAN", "starting_structure": "a calculated one from the Alexandria database"}, "values": {"unscreened_plasma_energy_of_free_electrons_eV": 2.59, "least_unscreened_plasma_energy_over_polarisations_eV": 2.16, "polarisation_of_plasmon_and_onset": "along b", "lowest_plasmon_eV": 20.52, "interband_onset_eV": null, "reflectance_percent": {"450 nm": 43, "550 nm": 47, "633 nm": 48, "650 nm": 50}, "permittivity_at_633_nm": {"ε1": 3.6, "ε2": 17}, "interband_ε2": {"0.5 eV": 58, "0.75 eV": 46, "1 eV": 32, "1.25 eV": 24, "1.5 eV": 22, "2 eV": 16, "3 eV": 13, "5 eV": 9.9}, "colour_CIELAB": {"L*": 74, "a*": -1, "b*": 3, "C*": 3}, "sunlight_absorbed_by_an_opaque_piece_percent": 48, "daylight_through_a_10_nm_film_percent": 27, "width_of_hyperbolic_range_eV": 0.0, "absorption_of_a_small_sphere_in_water_um2_per_um3": {"400 to 700 nm": 14, "700 to 1350 nm": 5.3}, "mean_interband_ε2_from_800_to_2500_nm": 35}, "ground_state": {"method": "r²SCAN", "program": "dft", "energy_above_hull_meV_per_atom": 86, "magnetic_order": "none"}, "notes_on_the_results": {"notes": ["The free electrons' plasma energy is 2.59 eV (2.6 along a, 2.9 along b and 2.2 along c). The plasmon is given for light polarised along b, where the crystal conducts best. That polarisation's ε₁ first rises through zero at 0.37 eV, but with an ε₂ of 69 that is too damped to count as a plasmon. The lowest zero that is sharp, or has little loss, is the plasmon at 20.52 eV.", "For light polarised along b, the ε₂ of the transitions between bands is already over 1 at 0.3 eV, the lowest energy that is looked at, so no onset is given. A clear window, in which it stays under 1 just above the plasmon, is looked for only where the plasmon lies under 5 eV.", "At 633 nm, depending on the polarisation, it reflects 50% along a, 50% along b and 45% along c, a contrast of 5 points.", "The absorption of a small sphere of it in water has no strong, clear peak between 0.5 and 5 eV, but rises to 39 μm² per μm³ by 5 eV. The sphere's plasmon needs ε₁ near −3.5 and a small ε₂.", "From 0.56 eV to 1.44 eV, ε₁ is negative for one polarisation and positive for another, and that is the widest of several such stretches. But to count as hyperbolic it has to be larger in size than ε₂ in both, and no such range is 0.05 eV wide. Within that stretch it comes nearest at 0.76 eV, where ε is −15 + 46i along a, 4.8 + 58i along b and 12 + 34i along c."]}, "run_times": {"this_property": ["r²SCAN single point with independent-particle optics (11 atoms, 432 k-points, 168 bands, k·p interpolation between the k-points): 2.5 min on 4 vCPUs (AMD EPYC)."]}}